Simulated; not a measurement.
{"step": "SiH2CH2CHCH2* → SiHCH2CHCH2* + H*", "face": "MnP-type RhSi(011)", "about": "Part of a network of reactions for the thermal atomic layer deposition of RhSi on itself. The slab was cut from the crystal at rev-vdW-DF2's lattice (a = 5.570, b = 3.107, c = 6.393 Å), and is 7.0 Å thick, with its lowest 50% of atoms held and Si outermost. In rev-vdW-DF2 it had the lowest surface energy of 38 endings of 9 low-index faces that aren't polar, each in its smallest cell, at chemical potentials midway between those of the film's equilibria with its two neighbouring solids. In rev-vdW-DF2's tests of this slab with Cl, CO and an adatom, a finer k-mesh than the energies' moved an energy of adsorption by up to 0.02 eV (1.2%), and more held layers by 0.05 eV (3.8%), where the percentages are of those energies' mean size. The film is taken to be this form of the crystal, though it may grow in another, or be amorphous.", "method": "Plane-wave PAW DFT in our DFT code. rev-vdW-DF2 made the structures and vibrations, from starts that learned potentials proposed, and r²SCAN+rVV10, optB88-vdW and RPBE are single points on those structures. optB88-vdW is close kin to rev-vdW-DF2, so their agreement shows little, and RPBE has no dispersion, so it binds large fragments too weakly. A star marks what is adsorbed. Each fragment is alone in its cell on a clean face, where a film that grows is crowded and rough. Energies are electronic, with no zero-point energy unless they say so. The slab is Rh48Si48, with its lowest 48 atoms held, in a cell of 1.58 nm² by 25 Å, with a dipole correction. Its k-mesh is 2×2 shifted for structures and 2×2 shifted for energies, which are extrapolated from a Gaussian smearing of 0.2 eV. Each energy had a search for lower electronic states. rev-vdW-DF2's also tested for a magnet, and the other methods have spin only where it found one. Wavenumbers are with the slab held still, so by the reduced mass the stretch of a bond to one of its atoms is too low, by up to about half where that atom is much the lighter. Reactants and products are each at their lowest found, and apart, from runs that aren't among those timed here. Atoms count as bonded within 1.22 times the sum of their covalent radii plus 0.1 Å, and hollows of different stacking aren't told apart.", "search": "The learned potential PET-MAD began 18 scans and 40 guesses with the bonds half made, and refined the lowest, which it also tried at 24 other places. Another learned potential climbed from 32 copies of the lowest tops. DFT tried 2 of the lowest paths, and a lower one may exist. Moves between sites and conformers are taken to be faster than the step. One calculator jumped between all these structures, which is the likely cause of any warning on its trajectory's energy.", "known_errors": ["Against 15 barriers of small molecules on Ru, Rh, Ir and NiAl, derived from measurements (three are those of functionals that match molecular beams, one of them RPBE), the mean absolute error was 0.41 eV (46% of the mean size) in rev-vdW-DF2, 0.50 (55%) in r²SCAN+rVV10, 0.35 (39%) in optB88-vdW and 0.16 (18%) in RPBE. On average rev-vdW-DF2 put the 7 from the gas 0.56 eV (77%) too low, the 5 splittings on the surface 0.29 eV (31%) too low and the 3 recombinations 0.28 eV (22%) too high. In rev-vdW-DF2, 29 differences between them of over 0.2 eV (0.87 on average) were 58% off, and 86% had the right sign. So rev-vdW-DF2 missed our pass mark (0.2 eV and 25%, with differences under 50% off and 85% right in sign). RPBE met it. Trends between faces are barely tested. No measured case had a halogen, a precursor or a large ligand, or was on Mo or a silicide.", "A random 162 steps were searched again on PET-MAD alone, about three times as hard and from another seed. In rev-vdW-DF2 its top was over 0.1 eV lower (about 14% of a typical barrier) in 24, and that much higher in 11. Only 10 of the lower ones were converged saddles that lead to the products, and those were at most 0.5 eV lower.", "As a test of the program alone, VASP made r²SCAN+rVV10 single points on the same structures for 1099 steps of smaller fragments without spin. Its barriers differed from our DFT code's by a mean 0.004 eV (0.6% of their mean size), and by at most 0.03."], "outcome": "In DFT a rough band between a minimum of the reactants and one of the products showed no saddle above both, so the top is the highest minimum on it.", "top_above_the_reactants_eV": {"rev-vdW-DF2": 0.42, "r²SCAN+rVV10": 0.47, "optB88-vdW": 0.45, "RPBE": 0.42, "range": "0.05 eV, 11% of their mean size (0.05 eV without RPBE)"}, "reaction_energy_eV": {"rev-vdW-DF2": -0.19, "r²SCAN+rVV10": -0.2, "optB88-vdW": -0.26, "RPBE": -0.34, "range": "0.15 eV, 61% of their mean size (0.07 eV without RPBE)", "signs": "agree"}, "rates": {"about": "By transition-state theory, at kT/h over the highest in free energy of the top and the two sides, with no tunnelling, diffusion or count of equivalent paths. Where two fragments meet, a constant is per site, and is to be multiplied by both coverages. The adsorbate's atoms vibrate harmonically on a rigid slab, with imaginary modes and those under 50 cm⁻¹ raised to that, which understates the entropy of what is loosely bound.", "°C": [200, 300, 400], "forward": {"rev-vdW-DF2_zero_point_change_to_the_top_eV": -0.07, "rev-vdW-DF2_prefactor_over_the_top_at_300_°C_per_s": "2.6e+13", "log10_rate_constant_per_s": {"rev-vdW-DF2": [9.6, 10.4, 11.0], "r²SCAN+rVV10": [9.0, 9.9, 10.5], "optB88-vdW": [9.2, 10.1, 10.7], "RPBE": [9.6, 10.4, 11.0], "range": [0.6, 0.5, 0.5], "range_without_RPBE": [0.6, 0.5, 0.5]}}, "backward": {"rev-vdW-DF2_zero_point_change_to_the_top_eV": -0.07, "rev-vdW-DF2_prefactor_over_the_top_at_300_°C_per_s": "2.8e+13", "log10_rate_constant_per_s": {"rev-vdW-DF2": [7.5, 8.7, 9.5], "r²SCAN+rVV10": [6.9, 8.1, 9.0], "optB88-vdW": [6.4, 7.7, 8.7], "RPBE": [6.0, 7.4, 8.4], "range": [1.5, 1.3, 1.1], "range_without_RPBE": [1.1, 1.0, 0.8]}}}, "in_rev-vdW-DF2": {"apart": {"SiH2CH2CHCH2*": "C to 1 Rh; C to 1 Si; Si to 2 Rh; H to 1 Rh", "SiHCH2CHCH2*": "C to 1 Si (×2); Si to 2 Rh", "H*": "H to 1 Si"}, "along_the_path": {"before": {"eV_against_the_top_on_the_structures_mesh": -0.41, "parting_Si9–H11_Å": 1.66, "bonded": "C to 1 Rh; C to 1 Si; Si to 2 Rh; H to 1 Rh"}, "top": {"eV_against_the_top_on_the_structures_mesh": 0.0, "parting_Si9–H11_Å": 2.62, "bonded": "C to 1 Rh; C to 1 Si; Si to 2 Rh; H to 2 Rh"}, "after": {"eV_against_the_top_on_the_structures_mesh": 0.0, "parting_Si9–H11_Å": 2.62, "bonded": "C to 1 Rh; C to 1 Si; Si to 2 Rh; H to 2 Rh"}}, "at_the_top": {"bonds_to_the_slab_Å": {"C1–Rh(s)": [2.21], "C4–Si(s)": [1.92], "Si9–Rh(s)": [2.35, 2.41], "H11–Rh(s)": [1.72, 1.98]}, "own_bonds_Å": {"C1–C4": 1.51, "C4–C6": 1.53, "C6–Si9": 1.91, "Si9–H10": 1.5}, "bader_charge_e": -0.26, "bader_charges_e": {"C1": -0.13, "C4": -0.58, "C6": -0.66, "Si9": 1.84}, "work_function_eV": {"clean": 4.84, "with_it": 4.51}, "d_band_centre_of_the_bonded_atoms_when_clean_eV": -2.06, "largest_move_of_a_slab_atom_Å": 0.24, "wavenumbers_cm-1": "136 147 158 220 289 300 331 364 431 462 539 548 606 634 693 787 862 911 994 1038 1060 1127 1169 1255 1371 1395 1417 2071 2899 2927 2944 2980 3046", "structure_Å": "C1 0.00 0.00 1.58; H2 -0.29 -0.95 2.05; H3 -0.81 0.73 1.70; C4 1.35 0.54 1.99; H5 1.90 -0.19 2.61; C6 1.37 1.94 2.61; H7 2.31 2.10 3.16; H8 0.55 2.07 3.34; Si9 1.35 3.37 1.34; H10 1.79 4.60 2.09; H11 -1.02 2.52 0.63; Rh(s) 0.00 -0.66 -0.52; Si(s) 2.12 0.47 0.22; Rh(s) 2.31 2.78 -0.72; Rh(s) -0.31 3.74 -0.36; Rh(s) -2.00 1.36 -0.64"}}, "notes": ["Another path has a saddle in rev-vdW-DF2, at +0.17 eV from this top."], "run_times": ["a search for a fragment's poses with the learned potential PET-MAD (107 atoms): 400 s on 16 vCPUs (AMD EPYC).", "a search for a step's saddles with the learned potential PET-MAD (107 atoms): 1,147 s on 16 vCPUs (AMD EPYC).", "rev-vdW-DF2 search for a saddle and its ends in our DFT code, with the learned potential PET-MAD choosing the steps (107 atoms): 1,145 s on 16 vCPUs (AMD EPYC).", "rev-vdW-DF2 relaxation of a slab in our DFT code (96 atoms): 34 s on 16 vCPUs (AMD EPYC).", "rev-vdW-DF2 single point on a slab in our DFT code, with a search for lower electronic states, 3 runs (96 to 107 atoms): 30 to 403 s each on 16 vCPUs (AMD EPYC, Intel Xeon).", "r²SCAN+rVV10 single point on a slab in our DFT code, with a search for lower electronic states, 2 runs (96 to 107 atoms): 138 to 157 s each on 16 vCPUs (AMD EPYC).", "optB88-vdW single point on a slab in our DFT code, with a search for lower electronic states, 2 runs (96 to 107 atoms): 26 to 34 s each on 16 vCPUs (AMD EPYC).", "RPBE single point on a slab in our DFT code, with a search for lower electronic states, 2 runs (96 to 107 atoms): 19 to 37 s each on 16 vCPUs (AMD EPYC).", "searches for saddles and their ends with a learned potential, and not DFT (107 atoms): 24 s on one shared H100.", "rev-vdW-DF2 force constants of an adsorbate by finite differences in our DFT code, 2 runs (107 atoms): 580 to 683 s each on 16 vCPUs (AMD EPYC)."]}